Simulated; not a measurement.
{"series": "the As vacancy in a stack of In₀.₅Ga₀.₅P on GaAs(001), by its depth at interface 1, the (001) interface of GaAs under In₀.₅Ga₀.₅P", "what_changes": "its depth, and with it the local bonds and strain, and the potential of any built-in field, which in a glass is an accident of this small cell", "about": "These values are gathered from the members' own records, and the series may have further members that aren't given here. A pair of members is compared in the methods that have both. The methods disagree on it if two put it in opposite orders, each by more than any stated margin, and it's otherwise too close to tell if one is within that margin. Signs are counted likewise. A percentage is null where the mean size is within the margin. Agreement between methods doesn't show that they're right.", "quantities": [{"quantity": "the level +3/+2, in eV over the valence edge of GaAs", "methods_and_checks": ["Plane-wave PAW DFT, with waves that fade out about a cutoff of 510 eV and end at 561, the one k-point (¼, ¼, ¼) and 0.01 eV of Gaussian smearing. The meta-GGA r²SCAN and the screened hybrid HSE06 each relaxed all the atoms, at a fixed lattice. Each cell is a periodic stack of 200 to 350 atoms or so, and a charge's images are corrected for in a model of layered dielectrics. Each charge has the lowest form that a search found near that site with the charge kept at the defect. Where a level lies outside the stack's gap, one of its charges is only metastable, and may lie several eV over a form that gives its carrier to the bands. A layer's band edges are calculated apart, in the same functional on a k-mesh, and lined up by the potential at its inner atoms. They are the bulk material's, and lack a thin layer's confinement, though a monolayer's are those of the lone sheet. A crystal's have r²SCAN's shift from spin–orbit coupling, which nothing else has, and a glass's lie in the tails of its bands. Against 10 measured levels of dangling bonds at Si and SiC under SiO₂, HSE06 was 0.58 eV off on average (28% of the gap). That failed our check, as it did no better between like cases than predicting no change. On Si its +1/0 levels were on average 0.31 eV too low (28%), and its 0/−1 levels 0.13 eV too high (12%). On SiC those of a C adatom over a second-layer C, which may not be the measured centre, were 2.01 eV too high (62%). Against 46 measured levels of main-group defects in bulk crystals, placed in the middle of such stacks' channels, HSE06 gave a value for 43, and was 0.13 eV off on average (7% of the gap). That missed our marks, but beat predicting no change between like cases. Against 24 measured levels of transition metals placed likewise, HSE06 was 0.18 eV off on average (13% of the gap). That passed our check. Against 7 measured valence offsets of heterojunctions, HSE06 was 0.12 eV off on average (23% of their size). That missed our marks, but beat predicting no change between like cases. HSE06's isotropic hyperfine couplings were a median of 22% from 9 measured ones. That missed our marks, but beat predicting no change between like cases."], "members": [{"member": "7.7 Å into the GaAs from interface 1, the (001) interface of GaAs under In₀.₅Ga₀.₅P (at As57, which was bonded to four Ga)", "note": "In HSE06 these two charges are never the lowest together. In HSE06's charge −2 and −3 a neighbouring Ga has moved into the vacant site and left its own, which makes another defect. So a level between such a charge and another joins two different defects. A cell of twice the area moves HSE06's energy of charge −2 by +0.25 eV and −3 by +0.21 eV, so the values aren't converged to better than that.", "HSE06": 0.09, "HISS": 0.27, "TASK": -0.07, "r²SCAN": -0.16}, {"member": "4.9 Å into the GaAs from interface 1, the (001) interface of GaAs under In₀.₅Ga₀.₅P (at As73, which was bonded to four Ga)", "note": "In HSE06 these two charges are never the lowest together. In HSE06's charge −2 and −3 a neighbouring Ga has moved into the vacant site and left its own, which makes another defect. So a level between such a charge and another joins two different defects. In charge −1 the atoms ended in different forms in HSE06 and r²SCAN, so part of their difference is one of structure. A cell of twice the area moves HSE06's energy of charge −2 by +0.25 eV and −3 by +0.21 eV, so the values aren't converged to better than that.", "HSE06": 0.08, "HISS": 0.25, "TASK": -0.08, "r²SCAN": -0.17}, {"member": "2.1 Å into the GaAs from interface 1, the (001) interface of GaAs under In₀.₅Ga₀.₅P (at As89, which was bonded to four Ga)", "note": "In HSE06 these two charges are never the lowest together. In HSE06's charge −3 a neighbouring Ga has moved into the vacant site and left its own, which makes another defect. So a level between such a charge and another joins two different defects. In HSE06 these atoms have left their sites in the clean stack, by up to 1.6 Å: in charge −2, Ga98. The energies and levels of such a charge include that rearrangement. In charge −2 the atoms ended in different forms in HSE06 and r²SCAN, so part of their difference is one of structure. A cell of twice the area moves HSE06's energy of charge −3 by +0.18 eV, so the values aren't converged to better than that.", "HSE06": 0.07, "HISS": 0.24, "TASK": -0.08, "r²SCAN": -0.18}], "agreement": {"margin": 0.05, "HISS against HSE06": {"on_each_member's_sign": {"agree": 3, "disagree": 0}, "on_each_pair's_order": {"agree": 0, "disagree": 0, "too_close_to_tell": 3}, "mean_difference": 0.173, "mean_absolute_difference_as_percent_of_the_mean_size": 216.7, "mean_absolute_difference_in_changes_between_members_as_percent_of_their_mean_size": null}, "TASK against HSE06": {"on_each_member's_sign": {"agree": 0, "disagree": 3}, "on_each_pair's_order": {"agree": 0, "disagree": 0, "too_close_to_tell": 3}, "mean_difference": -0.157, "mean_absolute_difference_as_percent_of_the_mean_size": 195.8, "mean_absolute_difference_in_changes_between_members_as_percent_of_their_mean_size": null}, "r²SCAN against HSE06": {"on_each_member's_sign": {"agree": 0, "disagree": 3}, "on_each_pair's_order": {"agree": 0, "disagree": 0, "too_close_to_tell": 3}, "mean_difference": -0.25, "mean_absolute_difference_as_percent_of_the_mean_size": 312.5, "mean_absolute_difference_in_changes_between_members_as_percent_of_their_mean_size": null}}}, {"quantity": "the level +3/+1, in eV over the valence edge of GaAs", "methods_and_checks": ["Plane-wave PAW DFT, with waves that fade out about a cutoff of 510 eV and end at 561, the one k-point (¼, ¼, ¼) and 0.01 eV of Gaussian smearing. The meta-GGA r²SCAN and the screened hybrid HSE06 each relaxed all the atoms, at a fixed lattice. Each cell is a periodic stack of 200 to 350 atoms or so, and a charge's images are corrected for in a model of layered dielectrics. Each charge has the lowest form that a search found near that site with the charge kept at the defect. Where a level lies outside the stack's gap, one of its charges is only metastable, and may lie several eV over a form that gives its carrier to the bands. A layer's band edges are calculated apart, in the same functional on a k-mesh, and lined up by the potential at its inner atoms. They are the bulk material's, and lack a thin layer's confinement, though a monolayer's are those of the lone sheet. A crystal's have r²SCAN's shift from spin–orbit coupling, which nothing else has, and a glass's lie in the tails of its bands. Against 10 measured levels of dangling bonds at Si and SiC under SiO₂, HSE06 was 0.58 eV off on average (28% of the gap). That failed our check, as it did no better between like cases than predicting no change. On Si its +1/0 levels were on average 0.31 eV too low (28%), and its 0/−1 levels 0.13 eV too high (12%). On SiC those of a C adatom over a second-layer C, which may not be the measured centre, were 2.01 eV too high (62%). Against 46 measured levels of main-group defects in bulk crystals, placed in the middle of such stacks' channels, HSE06 gave a value for 43, and was 0.13 eV off on average (7% of the gap). That missed our marks, but beat predicting no change between like cases. Against 24 measured levels of transition metals placed likewise, HSE06 was 0.18 eV off on average (13% of the gap). That passed our check. Against 7 measured valence offsets of heterojunctions, HSE06 was 0.12 eV off on average (23% of their size). That missed our marks, but beat predicting no change between like cases. HSE06's isotropic hyperfine couplings were a median of 22% from 9 measured ones. That missed our marks, but beat predicting no change between like cases."], "members": [{"member": "7.7 Å into the GaAs from interface 1, the (001) interface of GaAs under In₀.₅Ga₀.₅P (at As57, which was bonded to four Ga)", "note": "In HSE06's charge −2 and −3 a neighbouring Ga has moved into the vacant site and left its own, which makes another defect. So a level between such a charge and another joins two different defects. A cell of twice the area moves HSE06's energy of charge −2 by +0.25 eV and −3 by +0.21 eV, so the values aren't converged to better than that.", "HSE06": -0.07, "HISS": 0.17, "TASK": -0.25, "r²SCAN": -0.29}, {"member": "4.9 Å into the GaAs from interface 1, the (001) interface of GaAs under In₀.₅Ga₀.₅P (at As73, which was bonded to four Ga)", "note": "In HSE06's charge −2 and −3 a neighbouring Ga has moved into the vacant site and left its own, which makes another defect. So a level between such a charge and another joins two different defects. In charge −1 the atoms ended in different forms in HSE06 and r²SCAN, so part of their difference is one of structure. A cell of twice the area moves HSE06's energy of charge −2 by +0.25 eV and −3 by +0.21 eV, so the values aren't converged to better than that.", "HSE06": -0.09, "HISS": 0.15, "TASK": -0.26, "r²SCAN": -0.3}, {"member": "2.1 Å into the GaAs from interface 1, the (001) interface of GaAs under In₀.₅Ga₀.₅P (at As89, which was bonded to four Ga)", "note": "In HSE06's charge −3 a neighbouring Ga has moved into the vacant site and left its own, which makes another defect. So a level between such a charge and another joins two different defects. In HSE06 these atoms have left their sites in the clean stack, by up to 1.6 Å: in charge −2, Ga98. The energies and levels of such a charge include that rearrangement. In charge −2 the atoms ended in different forms in HSE06 and r²SCAN, so part of their difference is one of structure. A cell of twice the area moves HSE06's energy of charge −3 by +0.18 eV, so the values aren't converged to better than that.", "HSE06": -0.09, "HISS": 0.15, "TASK": -0.26, "r²SCAN": -0.3}], "agreement": {"margin": 0.05, "HISS against HSE06": {"on_each_member's_sign": {"agree": 0, "disagree": 3}, "on_each_pair's_order": {"agree": 0, "disagree": 0, "too_close_to_tell": 3}, "mean_difference": 0.24, "mean_absolute_difference_as_percent_of_the_mean_size": 288.0, "mean_absolute_difference_in_changes_between_members_as_percent_of_their_mean_size": null}, "TASK against HSE06": {"on_each_member's_sign": {"agree": 3, "disagree": 0}, "on_each_pair's_order": {"agree": 0, "disagree": 0, "too_close_to_tell": 3}, "mean_difference": -0.173, "mean_absolute_difference_as_percent_of_the_mean_size": 208.0, "mean_absolute_difference_in_changes_between_members_as_percent_of_their_mean_size": null}, "r²SCAN against HSE06": {"on_each_member's_sign": {"agree": 3, "disagree": 0}, "on_each_pair's_order": {"agree": 0, "disagree": 0, "too_close_to_tell": 3}, "mean_difference": -0.213, "mean_absolute_difference_as_percent_of_the_mean_size": 256.0, "mean_absolute_difference_in_changes_between_members_as_percent_of_their_mean_size": null}}}, {"quantity": "the level +2/+1, in eV over the valence edge of GaAs", "methods_and_checks": ["Plane-wave PAW DFT, with waves that fade out about a cutoff of 510 eV and end at 561, the one k-point (¼, ¼, ¼) and 0.01 eV of Gaussian smearing. The meta-GGA r²SCAN and the screened hybrid HSE06 each relaxed all the atoms, at a fixed lattice. Each cell is a periodic stack of 200 to 350 atoms or so, and a charge's images are corrected for in a model of layered dielectrics. Each charge has the lowest form that a search found near that site with the charge kept at the defect. Where a level lies outside the stack's gap, one of its charges is only metastable, and may lie several eV over a form that gives its carrier to the bands. A layer's band edges are calculated apart, in the same functional on a k-mesh, and lined up by the potential at its inner atoms. They are the bulk material's, and lack a thin layer's confinement, though a monolayer's are those of the lone sheet. A crystal's have r²SCAN's shift from spin–orbit coupling, which nothing else has, and a glass's lie in the tails of its bands. Against 10 measured levels of dangling bonds at Si and SiC under SiO₂, HSE06 was 0.58 eV off on average (28% of the gap). That failed our check, as it did no better between like cases than predicting no change. On Si its +1/0 levels were on average 0.31 eV too low (28%), and its 0/−1 levels 0.13 eV too high (12%). On SiC those of a C adatom over a second-layer C, which may not be the measured centre, were 2.01 eV too high (62%). Against 46 measured levels of main-group defects in bulk crystals, placed in the middle of such stacks' channels, HSE06 gave a value for 43, and was 0.13 eV off on average (7% of the gap). That missed our marks, but beat predicting no change between like cases. Against 24 measured levels of transition metals placed likewise, HSE06 was 0.18 eV off on average (13% of the gap). That passed our check. Against 7 measured valence offsets of heterojunctions, HSE06 was 0.12 eV off on average (23% of their size). That missed our marks, but beat predicting no change between like cases. HSE06's isotropic hyperfine couplings were a median of 22% from 9 measured ones. That missed our marks, but beat predicting no change between like cases."], "members": [{"member": "7.7 Å into the GaAs from interface 1, the (001) interface of GaAs under In₀.₅Ga₀.₅P (at As57, which was bonded to four Ga)", "note": "In HSE06 these two charges are never the lowest together. In HSE06's charge −2 and −3 a neighbouring Ga has moved into the vacant site and left its own, which makes another defect. So a level between such a charge and another joins two different defects. A cell of twice the area moves HSE06's energy of charge −2 by +0.25 eV and −3 by +0.21 eV, so the values aren't converged to better than that.", "HSE06": -0.23, "HISS": 0.07, "TASK": -0.42, "r²SCAN": -0.41}, {"member": "4.9 Å into the GaAs from interface 1, the (001) interface of GaAs under In₀.₅Ga₀.₅P (at As73, which was bonded to four Ga)", "note": "In HSE06 these two charges are never the lowest together. In HSE06's charge −2 and −3 a neighbouring Ga has moved into the vacant site and left its own, which makes another defect. So a level between such a charge and another joins two different defects. In charge −1 the atoms ended in different forms in HSE06 and r²SCAN, so part of their difference is one of structure. A cell of twice the area moves HSE06's energy of charge −2 by +0.25 eV and −3 by +0.21 eV, so the values aren't converged to better than that.", "HSE06": -0.25, "HISS": 0.05, "TASK": -0.44, "r²SCAN": -0.43}, {"member": "2.1 Å into the GaAs from interface 1, the (001) interface of GaAs under In₀.₅Ga₀.₅P (at As89, which was bonded to four Ga)", "note": "In HSE06 these two charges are never the lowest together. In HSE06's charge −3 a neighbouring Ga has moved into the vacant site and left its own, which makes another defect. So a level between such a charge and another joins two different defects. In HSE06 these atoms have left their sites in the clean stack, by up to 1.6 Å: in charge −2, Ga98. The energies and levels of such a charge include that rearrangement. In charge −2 the atoms ended in different forms in HSE06 and r²SCAN, so part of their difference is one of structure. A cell of twice the area moves HSE06's energy of charge −3 by +0.18 eV, so the values aren't converged to better than that.", "HSE06": -0.24, "HISS": 0.06, "TASK": -0.44, "r²SCAN": -0.42}], "agreement": {"margin": 0.05, "HISS against HSE06": {"on_each_member's_sign": {"agree": 0, "disagree": 2, "too_close_to_tell": 1}, "on_each_pair's_order": {"agree": 0, "disagree": 0, "too_close_to_tell": 3}, "mean_difference": 0.3, "mean_absolute_difference_as_percent_of_the_mean_size": 125.0, "mean_absolute_difference_in_changes_between_members_as_percent_of_their_mean_size": null}, "TASK against HSE06": {"on_each_member's_sign": {"agree": 3, "disagree": 0}, "on_each_pair's_order": {"agree": 0, "disagree": 0, "too_close_to_tell": 3}, "mean_difference": -0.193, "mean_absolute_difference_as_percent_of_the_mean_size": 80.6, "mean_absolute_difference_in_changes_between_members_as_percent_of_their_mean_size": null}, "r²SCAN against HSE06": {"on_each_member's_sign": {"agree": 3, "disagree": 0}, "on_each_pair's_order": {"agree": 0, "disagree": 0, "too_close_to_tell": 3}, "mean_difference": -0.18, "mean_absolute_difference_as_percent_of_the_mean_size": 75.0, "mean_absolute_difference_in_changes_between_members_as_percent_of_their_mean_size": null}}}, {"quantity": "the level +1/0, in eV over the valence edge of GaAs", "methods_and_checks": ["Plane-wave PAW DFT, with waves that fade out about a cutoff of 510 eV and end at 561, the one k-point (¼, ¼, ¼) and 0.01 eV of Gaussian smearing. The meta-GGA r²SCAN and the screened hybrid HSE06 each relaxed all the atoms, at a fixed lattice. Each cell is a periodic stack of 200 to 350 atoms or so, and a charge's images are corrected for in a model of layered dielectrics. Each charge has the lowest form that a search found near that site with the charge kept at the defect. Where a level lies outside the stack's gap, one of its charges is only metastable, and may lie several eV over a form that gives its carrier to the bands. A layer's band edges are calculated apart, in the same functional on a k-mesh, and lined up by the potential at its inner atoms. They are the bulk material's, and lack a thin layer's confinement, though a monolayer's are those of the lone sheet. A crystal's have r²SCAN's shift from spin–orbit coupling, which nothing else has, and a glass's lie in the tails of its bands. Against 10 measured levels of dangling bonds at Si and SiC under SiO₂, HSE06 was 0.58 eV off on average (28% of the gap). That failed our check, as it did no better between like cases than predicting no change. On Si its +1/0 levels were on average 0.31 eV too low (28%), and its 0/−1 levels 0.13 eV too high (12%). On SiC those of a C adatom over a second-layer C, which may not be the measured centre, were 2.01 eV too high (62%). Against 46 measured levels of main-group defects in bulk crystals, placed in the middle of such stacks' channels, HSE06 gave a value for 43, and was 0.13 eV off on average (7% of the gap). That missed our marks, but beat predicting no change between like cases. Against 24 measured levels of transition metals placed likewise, HSE06 was 0.18 eV off on average (13% of the gap). That passed our check. Against 7 measured valence offsets of heterojunctions, HSE06 was 0.12 eV off on average (23% of their size). That missed our marks, but beat predicting no change between like cases. HSE06's isotropic hyperfine couplings were a median of 22% from 9 measured ones. That missed our marks, but beat predicting no change between like cases."], "members": [{"member": "7.7 Å into the GaAs from interface 1, the (001) interface of GaAs under In₀.₅Ga₀.₅P (at As57, which was bonded to four Ga)", "note": "In HSE06 these two charges are never the lowest together. In HSE06's charge −2 and −3 a neighbouring Ga has moved into the vacant site and left its own, which makes another defect. So a level between such a charge and another joins two different defects. A cell of twice the area moves HSE06's energy of charge −2 by +0.25 eV and −3 by +0.21 eV, so the values aren't converged to better than that.", "HSE06": 0.75, "HISS": 1.0, "TASK": 0.66, "r²SCAN": 0.48}, {"member": "4.9 Å into the GaAs from interface 1, the (001) interface of GaAs under In₀.₅Ga₀.₅P (at As73, which was bonded to four Ga)", "note": "In HSE06 these two charges are never the lowest together. In HSE06's charge −2 and −3 a neighbouring Ga has moved into the vacant site and left its own, which makes another defect. So a level between such a charge and another joins two different defects. In charge −1 the atoms ended in different forms in HSE06 and r²SCAN, so part of their difference is one of structure. A cell of twice the area moves HSE06's energy of charge −2 by +0.25 eV and −3 by +0.21 eV, so the values aren't converged to better than that.", "HSE06": 0.75, "HISS": 1.0, "TASK": 0.66, "r²SCAN": 0.48}, {"member": "2.1 Å into the GaAs from interface 1, the (001) interface of GaAs under In₀.₅Ga₀.₅P (at As89, which was bonded to four Ga)", "note": "In HSE06 these two charges are never the lowest together. In HSE06's charge −3 a neighbouring Ga has moved into the vacant site and left its own, which makes another defect. So a level between such a charge and another joins two different defects. In HSE06 these atoms have left their sites in the clean stack, by up to 1.6 Å: in charge −2, Ga98. The energies and levels of such a charge include that rearrangement. In charge −2 the atoms ended in different forms in HSE06 and r²SCAN, so part of their difference is one of structure. A cell of twice the area moves HSE06's energy of charge −3 by +0.18 eV, so the values aren't converged to better than that.", "HSE06": 0.76, "HISS": 1.0, "TASK": 0.66, "r²SCAN": 0.5}], "agreement": {"margin": 0.05, "HISS against HSE06": {"on_each_member's_sign": {"agree": 3, "disagree": 0}, "on_each_pair's_order": {"agree": 0, "disagree": 0, "too_close_to_tell": 3}, "mean_difference": 0.247, "mean_absolute_difference_as_percent_of_the_mean_size": 32.7, "mean_absolute_difference_in_changes_between_members_as_percent_of_their_mean_size": null}, "TASK against HSE06": {"on_each_member's_sign": {"agree": 3, "disagree": 0}, "on_each_pair's_order": {"agree": 0, "disagree": 0, "too_close_to_tell": 3}, "mean_difference": -0.0933, "mean_absolute_difference_as_percent_of_the_mean_size": 12.4, "mean_absolute_difference_in_changes_between_members_as_percent_of_their_mean_size": null}, "r²SCAN against HSE06": {"on_each_member's_sign": {"agree": 3, "disagree": 0}, "on_each_pair's_order": {"agree": 0, "disagree": 0, "too_close_to_tell": 3}, "mean_difference": -0.267, "mean_absolute_difference_as_percent_of_the_mean_size": 35.4, "mean_absolute_difference_in_changes_between_members_as_percent_of_their_mean_size": null}}}, {"quantity": "the level +1/−1, in eV over the valence edge of GaAs", "methods_and_checks": ["Plane-wave PAW DFT, with waves that fade out about a cutoff of 510 eV and end at 561, the one k-point (¼, ¼, ¼) and 0.01 eV of Gaussian smearing. The meta-GGA r²SCAN and the screened hybrid HSE06 each relaxed all the atoms, at a fixed lattice. Each cell is a periodic stack of 200 to 350 atoms or so, and a charge's images are corrected for in a model of layered dielectrics. Each charge has the lowest form that a search found near that site with the charge kept at the defect. Where a level lies outside the stack's gap, one of its charges is only metastable, and may lie several eV over a form that gives its carrier to the bands. A layer's band edges are calculated apart, in the same functional on a k-mesh, and lined up by the potential at its inner atoms. They are the bulk material's, and lack a thin layer's confinement, though a monolayer's are those of the lone sheet. A crystal's have r²SCAN's shift from spin–orbit coupling, which nothing else has, and a glass's lie in the tails of its bands. Against 10 measured levels of dangling bonds at Si and SiC under SiO₂, HSE06 was 0.58 eV off on average (28% of the gap). That failed our check, as it did no better between like cases than predicting no change. On Si its +1/0 levels were on average 0.31 eV too low (28%), and its 0/−1 levels 0.13 eV too high (12%). On SiC those of a C adatom over a second-layer C, which may not be the measured centre, were 2.01 eV too high (62%). Against 46 measured levels of main-group defects in bulk crystals, placed in the middle of such stacks' channels, HSE06 gave a value for 43, and was 0.13 eV off on average (7% of the gap). That missed our marks, but beat predicting no change between like cases. Against 24 measured levels of transition metals placed likewise, HSE06 was 0.18 eV off on average (13% of the gap). That passed our check. Against 7 measured valence offsets of heterojunctions, HSE06 was 0.12 eV off on average (23% of their size). That missed our marks, but beat predicting no change between like cases. HSE06's isotropic hyperfine couplings were a median of 22% from 9 measured ones. That missed our marks, but beat predicting no change between like cases."], "members": [{"member": "7.7 Å into the GaAs from interface 1, the (001) interface of GaAs under In₀.₅Ga₀.₅P (at As57, which was bonded to four Ga)", "note": "In HSE06's charge −2 and −3 a neighbouring Ga has moved into the vacant site and left its own, which makes another defect. So a level between such a charge and another joins two different defects. A cell of twice the area moves HSE06's energy of charge −2 by +0.25 eV and −3 by +0.21 eV, so the values aren't converged to better than that.", "HSE06": 0.68, "HISS": 0.97, "TASK": 0.62, "r²SCAN": 0.45}, {"member": "4.9 Å into the GaAs from interface 1, the (001) interface of GaAs under In₀.₅Ga₀.₅P (at As73, which was bonded to four Ga)", "note": "In HSE06's charge −2 and −3 a neighbouring Ga has moved into the vacant site and left its own, which makes another defect. So a level between such a charge and another joins two different defects. In charge −1 the atoms ended in different forms in HSE06 and r²SCAN, so part of their difference is one of structure. A cell of twice the area moves HSE06's energy of charge −2 by +0.25 eV and −3 by +0.21 eV, so the values aren't converged to better than that.", "HSE06": 0.7, "HISS": 0.98, "TASK": 0.63, "r²SCAN": 0.46}, {"member": "2.1 Å into the GaAs from interface 1, the (001) interface of GaAs under In₀.₅Ga₀.₅P (at As89, which was bonded to four Ga)", "note": "In HSE06's charge −3 a neighbouring Ga has moved into the vacant site and left its own, which makes another defect. So a level between such a charge and another joins two different defects. In HSE06 these atoms have left their sites in the clean stack, by up to 1.6 Å: in charge −2, Ga98. The energies and levels of such a charge include that rearrangement. In charge −2 the atoms ended in different forms in HSE06 and r²SCAN, so part of their difference is one of structure. A cell of twice the area moves HSE06's energy of charge −3 by +0.18 eV, so the values aren't converged to better than that.", "HSE06": 0.73, "HISS": 1.01, "TASK": 0.66, "r²SCAN": 0.5}], "agreement": {"margin": 0.05, "HISS against HSE06": {"on_each_member's_sign": {"agree": 3, "disagree": 0}, "on_each_pair's_order": {"agree": 0, "disagree": 0, "too_close_to_tell": 3}, "mean_difference": 0.283, "mean_absolute_difference_as_percent_of_the_mean_size": 40.3, "mean_absolute_difference_in_changes_between_members_as_percent_of_their_mean_size": null}, "TASK against HSE06": {"on_each_member's_sign": {"agree": 3, "disagree": 0}, "on_each_pair's_order": {"agree": 0, "disagree": 0, "too_close_to_tell": 3}, "mean_difference": -0.0667, "mean_absolute_difference_as_percent_of_the_mean_size": 9.5, "mean_absolute_difference_in_changes_between_members_as_percent_of_their_mean_size": null}, "r²SCAN against HSE06": {"on_each_member's_sign": {"agree": 3, "disagree": 0}, "on_each_pair's_order": {"agree": 0, "disagree": 0, "too_close_to_tell": 3}, "mean_difference": -0.233, "mean_absolute_difference_as_percent_of_the_mean_size": 33.2, "mean_absolute_difference_in_changes_between_members_as_percent_of_their_mean_size": null}}}, {"quantity": "the level 0/−1, in eV over the valence edge of GaAs", "methods_and_checks": ["Plane-wave PAW DFT, with waves that fade out about a cutoff of 510 eV and end at 561, the one k-point (¼, ¼, ¼) and 0.01 eV of Gaussian smearing. The meta-GGA r²SCAN and the screened hybrid HSE06 each relaxed all the atoms, at a fixed lattice. Each cell is a periodic stack of 200 to 350 atoms or so, and a charge's images are corrected for in a model of layered dielectrics. Each charge has the lowest form that a search found near that site with the charge kept at the defect. Where a level lies outside the stack's gap, one of its charges is only metastable, and may lie several eV over a form that gives its carrier to the bands. A layer's band edges are calculated apart, in the same functional on a k-mesh, and lined up by the potential at its inner atoms. They are the bulk material's, and lack a thin layer's confinement, though a monolayer's are those of the lone sheet. A crystal's have r²SCAN's shift from spin–orbit coupling, which nothing else has, and a glass's lie in the tails of its bands. Against 10 measured levels of dangling bonds at Si and SiC under SiO₂, HSE06 was 0.58 eV off on average (28% of the gap). That failed our check, as it did no better between like cases than predicting no change. On Si its +1/0 levels were on average 0.31 eV too low (28%), and its 0/−1 levels 0.13 eV too high (12%). On SiC those of a C adatom over a second-layer C, which may not be the measured centre, were 2.01 eV too high (62%). Against 46 measured levels of main-group defects in bulk crystals, placed in the middle of such stacks' channels, HSE06 gave a value for 43, and was 0.13 eV off on average (7% of the gap). That missed our marks, but beat predicting no change between like cases. Against 24 measured levels of transition metals placed likewise, HSE06 was 0.18 eV off on average (13% of the gap). That passed our check. Against 7 measured valence offsets of heterojunctions, HSE06 was 0.12 eV off on average (23% of their size). That missed our marks, but beat predicting no change between like cases. HSE06's isotropic hyperfine couplings were a median of 22% from 9 measured ones. That missed our marks, but beat predicting no change between like cases."], "members": [{"member": "7.7 Å into the GaAs from interface 1, the (001) interface of GaAs under In₀.₅Ga₀.₅P (at As57, which was bonded to four Ga)", "note": "In HSE06 these two charges are never the lowest together. In HSE06's charge −2 and −3 a neighbouring Ga has moved into the vacant site and left its own, which makes another defect. So a level between such a charge and another joins two different defects. A cell of twice the area moves HSE06's energy of charge −2 by +0.25 eV and −3 by +0.21 eV, so the values aren't converged to better than that.", "HSE06": 0.62, "HISS": 0.94, "TASK": 0.57, "r²SCAN": 0.43}, {"member": "4.9 Å into the GaAs from interface 1, the (001) interface of GaAs under In₀.₅Ga₀.₅P (at As73, which was bonded to four Ga)", "note": "In HSE06 these two charges are never the lowest together. In HSE06's charge −2 and −3 a neighbouring Ga has moved into the vacant site and left its own, which makes another defect. So a level between such a charge and another joins two different defects. In charge −1 the atoms ended in different forms in HSE06 and r²SCAN, so part of their difference is one of structure. A cell of twice the area moves HSE06's energy of charge −2 by +0.25 eV and −3 by +0.21 eV, so the values aren't converged to better than that.", "HSE06": 0.65, "HISS": 0.96, "TASK": 0.61, "r²SCAN": 0.45}, {"member": "2.1 Å into the GaAs from interface 1, the (001) interface of GaAs under In₀.₅Ga₀.₅P (at As89, which was bonded to four Ga)", "note": "In HSE06 these two charges are never the lowest together. In HSE06's charge −3 a neighbouring Ga has moved into the vacant site and left its own, which makes another defect. So a level between such a charge and another joins two different defects. In HSE06 these atoms have left their sites in the clean stack, by up to 1.6 Å: in charge −2, Ga98. The energies and levels of such a charge include that rearrangement. In charge −2 the atoms ended in different forms in HSE06 and r²SCAN, so part of their difference is one of structure. A cell of twice the area moves HSE06's energy of charge −3 by +0.18 eV, so the values aren't converged to better than that.", "HSE06": 0.69, "HISS": 1.02, "TASK": 0.66, "r²SCAN": 0.49}], "agreement": {"margin": 0.05, "HISS against HSE06": {"on_each_member's_sign": {"agree": 3, "disagree": 0}, "on_each_pair's_order": {"agree": 1, "disagree": 0, "too_close_to_tell": 2}, "mean_difference": 0.32, "mean_absolute_difference_as_percent_of_the_mean_size": 49.0, "mean_absolute_difference_in_changes_between_members_as_percent_of_their_mean_size": null}, "TASK against HSE06": {"on_each_member's_sign": {"agree": 3, "disagree": 0}, "on_each_pair's_order": {"agree": 1, "disagree": 0, "too_close_to_tell": 2}, "mean_difference": -0.04, "mean_absolute_difference_as_percent_of_the_mean_size": 6.1, "mean_absolute_difference_in_changes_between_members_as_percent_of_their_mean_size": null}, "r²SCAN against HSE06": {"on_each_member's_sign": {"agree": 3, "disagree": 0}, "on_each_pair's_order": {"agree": 1, "disagree": 0, "too_close_to_tell": 2}, "mean_difference": -0.197, "mean_absolute_difference_as_percent_of_the_mean_size": 30.1, "mean_absolute_difference_in_changes_between_members_as_percent_of_their_mean_size": null}}}, {"quantity": "the level −1/−2, in eV over the valence edge of GaAs", "methods_and_checks": ["Plane-wave PAW DFT, with waves that fade out about a cutoff of 510 eV and end at 561, the one k-point (¼, ¼, ¼) and 0.01 eV of Gaussian smearing. The meta-GGA r²SCAN and the screened hybrid HSE06 each relaxed all the atoms, at a fixed lattice. Each cell is a periodic stack of 200 to 350 atoms or so, and a charge's images are corrected for in a model of layered dielectrics. Each charge has the lowest form that a search found near that site with the charge kept at the defect. Where a level lies outside the stack's gap, one of its charges is only metastable, and may lie several eV over a form that gives its carrier to the bands. A layer's band edges are calculated apart, in the same functional on a k-mesh, and lined up by the potential at its inner atoms. They are the bulk material's, and lack a thin layer's confinement, though a monolayer's are those of the lone sheet. A crystal's have r²SCAN's shift from spin–orbit coupling, which nothing else has, and a glass's lie in the tails of its bands. Against 10 measured levels of dangling bonds at Si and SiC under SiO₂, HSE06 was 0.58 eV off on average (28% of the gap). That failed our check, as it did no better between like cases than predicting no change. On Si its +1/0 levels were on average 0.31 eV too low (28%), and its 0/−1 levels 0.13 eV too high (12%). On SiC those of a C adatom over a second-layer C, which may not be the measured centre, were 2.01 eV too high (62%). Against 46 measured levels of main-group defects in bulk crystals, placed in the middle of such stacks' channels, HSE06 gave a value for 43, and was 0.13 eV off on average (7% of the gap). That missed our marks, but beat predicting no change between like cases. Against 24 measured levels of transition metals placed likewise, HSE06 was 0.18 eV off on average (13% of the gap). That passed our check. Against 7 measured valence offsets of heterojunctions, HSE06 was 0.12 eV off on average (23% of their size). That missed our marks, but beat predicting no change between like cases. HSE06's isotropic hyperfine couplings were a median of 22% from 9 measured ones. That missed our marks, but beat predicting no change between like cases."], "members": [{"member": "7.7 Å into the GaAs from interface 1, the (001) interface of GaAs under In₀.₅Ga₀.₅P (at As57, which was bonded to four Ga)", "note": "In HSE06 these two charges are never the lowest together. In HSE06's charge −2 and −3 a neighbouring Ga has moved into the vacant site and left its own, which makes another defect. So a level between such a charge and another joins two different defects. A cell of twice the area moves HSE06's energy of charge −2 by +0.25 eV and −3 by +0.21 eV, so the values aren't converged to better than that.", "HSE06": 1.18, "HISS": 1.25, "TASK": 1.01, "r²SCAN": 0.75}, {"member": "4.9 Å into the GaAs from interface 1, the (001) interface of GaAs under In₀.₅Ga₀.₅P (at As73, which was bonded to four Ga)", "note": "In HSE06 these two charges are never the lowest together. In HSE06's charge −2 and −3 a neighbouring Ga has moved into the vacant site and left its own, which makes another defect. So a level between such a charge and another joins two different defects. In charge −1 the atoms ended in different forms in HSE06 and r²SCAN, so part of their difference is one of structure. A cell of twice the area moves HSE06's energy of charge −2 by +0.25 eV and −3 by +0.21 eV, so the values aren't converged to better than that.", "HSE06": 1.17, "HISS": 1.25, "TASK": 1.01, "r²SCAN": 0.75}, {"member": "2.1 Å into the GaAs from interface 1, the (001) interface of GaAs under In₀.₅Ga₀.₅P (at As89, which was bonded to four Ga)", "note": "In HSE06 these two charges are never the lowest together. In HSE06's charge −3 a neighbouring Ga has moved into the vacant site and left its own, which makes another defect. So a level between such a charge and another joins two different defects. In HSE06 these atoms have left their sites in the clean stack, by up to 1.6 Å: in charge −2, Ga98. The energies and levels of such a charge include that rearrangement. In charge −2 the atoms ended in different forms in HSE06 and r²SCAN, so part of their difference is one of structure. A cell of twice the area moves HSE06's energy of charge −3 by +0.18 eV, so the values aren't converged to better than that.", "HSE06": 1.28, "HISS": 1.44, "TASK": 1.21, "r²SCAN": 0.86}], "agreement": {"margin": 0.05, "HISS against HSE06": {"on_each_member's_sign": {"agree": 3, "disagree": 0}, "on_each_pair's_order": {"agree": 2, "disagree": 0, "too_close_to_tell": 1}, "mean_difference": 0.103, "mean_absolute_difference_as_percent_of_the_mean_size": 8.5, "mean_absolute_difference_in_changes_between_members_as_percent_of_their_mean_size": 81.8}, "TASK against HSE06": {"on_each_member's_sign": {"agree": 3, "disagree": 0}, "on_each_pair's_order": {"agree": 2, "disagree": 0, "too_close_to_tell": 1}, "mean_difference": -0.133, "mean_absolute_difference_as_percent_of_the_mean_size": 11.0, "mean_absolute_difference_in_changes_between_members_as_percent_of_their_mean_size": 90.9}, "r²SCAN against HSE06": {"on_each_member's_sign": {"agree": 3, "disagree": 0}, "on_each_pair's_order": {"agree": 2, "disagree": 0, "too_close_to_tell": 1}, "mean_difference": -0.423, "mean_absolute_difference_as_percent_of_the_mean_size": 35.0, "mean_absolute_difference_in_changes_between_members_as_percent_of_their_mean_size": 9.1}}}, {"quantity": "the level −1/−3, in eV over the valence edge of GaAs", "methods_and_checks": ["Plane-wave PAW DFT, with waves that fade out about a cutoff of 510 eV and end at 561, the one k-point (¼, ¼, ¼) and 0.01 eV of Gaussian smearing. The meta-GGA r²SCAN and the screened hybrid HSE06 each relaxed all the atoms, at a fixed lattice. Each cell is a periodic stack of 200 to 350 atoms or so, and a charge's images are corrected for in a model of layered dielectrics. Each charge has the lowest form that a search found near that site with the charge kept at the defect. Where a level lies outside the stack's gap, one of its charges is only metastable, and may lie several eV over a form that gives its carrier to the bands. A layer's band edges are calculated apart, in the same functional on a k-mesh, and lined up by the potential at its inner atoms. They are the bulk material's, and lack a thin layer's confinement, though a monolayer's are those of the lone sheet. A crystal's have r²SCAN's shift from spin–orbit coupling, which nothing else has, and a glass's lie in the tails of its bands. Against 10 measured levels of dangling bonds at Si and SiC under SiO₂, HSE06 was 0.58 eV off on average (28% of the gap). That failed our check, as it did no better between like cases than predicting no change. On Si its +1/0 levels were on average 0.31 eV too low (28%), and its 0/−1 levels 0.13 eV too high (12%). On SiC those of a C adatom over a second-layer C, which may not be the measured centre, were 2.01 eV too high (62%). Against 46 measured levels of main-group defects in bulk crystals, placed in the middle of such stacks' channels, HSE06 gave a value for 43, and was 0.13 eV off on average (7% of the gap). That missed our marks, but beat predicting no change between like cases. Against 24 measured levels of transition metals placed likewise, HSE06 was 0.18 eV off on average (13% of the gap). That passed our check. Against 7 measured valence offsets of heterojunctions, HSE06 was 0.12 eV off on average (23% of their size). That missed our marks, but beat predicting no change between like cases. HSE06's isotropic hyperfine couplings were a median of 22% from 9 measured ones. That missed our marks, but beat predicting no change between like cases."], "members": [{"member": "7.7 Å into the GaAs from interface 1, the (001) interface of GaAs under In₀.₅Ga₀.₅P (at As57, which was bonded to four Ga)", "note": "In HSE06's charge −2 and −3 a neighbouring Ga has moved into the vacant site and left its own, which makes another defect. So a level between such a charge and another joins two different defects. A cell of twice the area moves HSE06's energy of charge −2 by +0.25 eV and −3 by +0.21 eV, so the values aren't converged to better than that.", "HSE06": 0.95, "HISS": 1.03, "TASK": 0.8, "r²SCAN": 0.63}, {"member": "4.9 Å into the GaAs from interface 1, the (001) interface of GaAs under In₀.₅Ga₀.₅P (at As73, which was bonded to four Ga)", "note": "In HSE06's charge −2 and −3 a neighbouring Ga has moved into the vacant site and left its own, which makes another defect. So a level between such a charge and another joins two different defects. In charge −1 the atoms ended in different forms in HSE06 and r²SCAN, so part of their difference is one of structure. A cell of twice the area moves HSE06's energy of charge −2 by +0.25 eV and −3 by +0.21 eV, so the values aren't converged to better than that.", "HSE06": 0.94, "HISS": 1.03, "TASK": 0.79, "r²SCAN": 0.63}, {"member": "2.1 Å into the GaAs from interface 1, the (001) interface of GaAs under In₀.₅Ga₀.₅P (at As89, which was bonded to four Ga)", "note": "In HSE06's charge −3 a neighbouring Ga has moved into the vacant site and left its own, which makes another defect. So a level between such a charge and another joins two different defects. In HSE06 these atoms have left their sites in the clean stack, by up to 1.6 Å: in charge −2, Ga98. The energies and levels of such a charge include that rearrangement. In charge −2 the atoms ended in different forms in HSE06 and r²SCAN, so part of their difference is one of structure. A cell of twice the area moves HSE06's energy of charge −3 by +0.18 eV, so the values aren't converged to better than that.", "HSE06": 1.03, "HISS": 1.11, "TASK": 0.88, "r²SCAN": 0.71}], "agreement": {"margin": 0.05, "HISS against HSE06": {"on_each_member's_sign": {"agree": 3, "disagree": 0}, "on_each_pair's_order": {"agree": 2, "disagree": 0, "too_close_to_tell": 1}, "mean_difference": 0.0833, "mean_absolute_difference_as_percent_of_the_mean_size": 8.6, "mean_absolute_difference_in_changes_between_members_as_percent_of_their_mean_size": 11.1}, "TASK against HSE06": {"on_each_member's_sign": {"agree": 3, "disagree": 0}, "on_each_pair's_order": {"agree": 2, "disagree": 0, "too_close_to_tell": 1}, "mean_difference": -0.15, "mean_absolute_difference_as_percent_of_the_mean_size": 15.4, "mean_absolute_difference_in_changes_between_members_as_percent_of_their_mean_size": 0.0}, "r²SCAN against HSE06": {"on_each_member's_sign": {"agree": 3, "disagree": 0}, "on_each_pair's_order": {"agree": 2, "disagree": 0, "too_close_to_tell": 1}, "mean_difference": -0.317, "mean_absolute_difference_as_percent_of_the_mean_size": 32.5, "mean_absolute_difference_in_changes_between_members_as_percent_of_their_mean_size": 11.1}}}, {"quantity": "the level −2/−3, in eV over the valence edge of GaAs", "methods_and_checks": ["Plane-wave PAW DFT, with waves that fade out about a cutoff of 510 eV and end at 561, the one k-point (¼, ¼, ¼) and 0.01 eV of Gaussian smearing. The meta-GGA r²SCAN and the screened hybrid HSE06 each relaxed all the atoms, at a fixed lattice. Each cell is a periodic stack of 200 to 350 atoms or so, and a charge's images are corrected for in a model of layered dielectrics. Each charge has the lowest form that a search found near that site with the charge kept at the defect. Where a level lies outside the stack's gap, one of its charges is only metastable, and may lie several eV over a form that gives its carrier to the bands. A layer's band edges are calculated apart, in the same functional on a k-mesh, and lined up by the potential at its inner atoms. They are the bulk material's, and lack a thin layer's confinement, though a monolayer's are those of the lone sheet. A crystal's have r²SCAN's shift from spin–orbit coupling, which nothing else has, and a glass's lie in the tails of its bands. Against 10 measured levels of dangling bonds at Si and SiC under SiO₂, HSE06 was 0.58 eV off on average (28% of the gap). That failed our check, as it did no better between like cases than predicting no change. On Si its +1/0 levels were on average 0.31 eV too low (28%), and its 0/−1 levels 0.13 eV too high (12%). On SiC those of a C adatom over a second-layer C, which may not be the measured centre, were 2.01 eV too high (62%). Against 46 measured levels of main-group defects in bulk crystals, placed in the middle of such stacks' channels, HSE06 gave a value for 43, and was 0.13 eV off on average (7% of the gap). That missed our marks, but beat predicting no change between like cases. Against 24 measured levels of transition metals placed likewise, HSE06 was 0.18 eV off on average (13% of the gap). That passed our check. Against 7 measured valence offsets of heterojunctions, HSE06 was 0.12 eV off on average (23% of their size). That missed our marks, but beat predicting no change between like cases. HSE06's isotropic hyperfine couplings were a median of 22% from 9 measured ones. That missed our marks, but beat predicting no change between like cases."], "members": [{"member": "7.7 Å into the GaAs from interface 1, the (001) interface of GaAs under In₀.₅Ga₀.₅P (at As57, which was bonded to four Ga)", "note": "In HSE06 these two charges are never the lowest together. In HSE06's charge −2 and −3 a neighbouring Ga has moved into the vacant site and left its own, which makes another defect. So a level between such a charge and another joins two different defects. A cell of twice the area moves HSE06's energy of charge −2 by +0.25 eV and −3 by +0.21 eV, so the values aren't converged to better than that.", "HSE06": 0.72, "HISS": 0.81, "TASK": 0.58, "r²SCAN": 0.51}, {"member": "4.9 Å into the GaAs from interface 1, the (001) interface of GaAs under In₀.₅Ga₀.₅P (at As73, which was bonded to four Ga)", "note": "In HSE06 these two charges are never the lowest together. In HSE06's charge −2 and −3 a neighbouring Ga has moved into the vacant site and left its own, which makes another defect. So a level between such a charge and another joins two different defects. In charge −1 the atoms ended in different forms in HSE06 and r²SCAN, so part of their difference is one of structure. A cell of twice the area moves HSE06's energy of charge −2 by +0.25 eV and −3 by +0.21 eV, so the values aren't converged to better than that.", "HSE06": 0.72, "HISS": 0.81, "TASK": 0.58, "r²SCAN": 0.51}, {"member": "2.1 Å into the GaAs from interface 1, the (001) interface of GaAs under In₀.₅Ga₀.₅P (at As89, which was bonded to four Ga)", "note": "In HSE06 these two charges are never the lowest together. In HSE06's charge −3 a neighbouring Ga has moved into the vacant site and left its own, which makes another defect. So a level between such a charge and another joins two different defects. In HSE06 these atoms have left their sites in the clean stack, by up to 1.6 Å: in charge −2, Ga98. The energies and levels of such a charge include that rearrangement. In charge −2 the atoms ended in different forms in HSE06 and r²SCAN, so part of their difference is one of structure. A cell of twice the area moves HSE06's energy of charge −3 by +0.18 eV, so the values aren't converged to better than that.", "HSE06": 0.79, "HISS": 0.77, "TASK": 0.55, "r²SCAN": 0.56}], "agreement": {"margin": 0.05, "HISS against HSE06": {"on_each_member's_sign": {"agree": 3, "disagree": 0}, "on_each_pair's_order": {"agree": 0, "disagree": 0, "too_close_to_tell": 3}, "mean_difference": 0.0533, "mean_absolute_difference_as_percent_of_the_mean_size": 9.0, "mean_absolute_difference_in_changes_between_members_as_percent_of_their_mean_size": null}, "TASK against HSE06": {"on_each_member's_sign": {"agree": 3, "disagree": 0}, "on_each_pair's_order": {"agree": 0, "disagree": 0, "too_close_to_tell": 3}, "mean_difference": -0.173, "mean_absolute_difference_as_percent_of_the_mean_size": 23.3, "mean_absolute_difference_in_changes_between_members_as_percent_of_their_mean_size": null}, "r²SCAN against HSE06": {"on_each_member's_sign": {"agree": 3, "disagree": 0}, "on_each_pair's_order": {"agree": 0, "disagree": 0, "too_close_to_tell": 3}, "mean_difference": -0.217, "mean_absolute_difference_as_percent_of_the_mean_size": 29.1, "mean_absolute_difference_in_changes_between_members_as_percent_of_their_mean_size": null}}}, {"quantity": "the formation energy of charge +3, in eV, with atoms exchanged with their elements and the Fermi level at the valence edge of GaAs", "methods_and_checks": ["Plane-wave PAW DFT, with waves that fade out about a cutoff of 510 eV and end at 561, the one k-point (¼, ¼, ¼) and 0.01 eV of Gaussian smearing. The meta-GGA r²SCAN and the screened hybrid HSE06 each relaxed all the atoms, at a fixed lattice. Each cell is a periodic stack of 200 to 350 atoms or so, and a charge's images are corrected for in a model of layered dielectrics. Each charge has the lowest form that a search found near that site with the charge kept at the defect. Where a level lies outside the stack's gap, one of its charges is only metastable, and may lie several eV over a form that gives its carrier to the bands. A layer's band edges are calculated apart, in the same functional on a k-mesh, and lined up by the potential at its inner atoms. They are the bulk material's, and lack a thin layer's confinement, though a monolayer's are those of the lone sheet. A crystal's have r²SCAN's shift from spin–orbit coupling, which nothing else has, and a glass's lie in the tails of its bands. Against 10 measured levels of dangling bonds at Si and SiC under SiO₂, HSE06 was 0.58 eV off on average (28% of the gap). That failed our check, as it did no better between like cases than predicting no change. On Si its +1/0 levels were on average 0.31 eV too low (28%), and its 0/−1 levels 0.13 eV too high (12%). On SiC those of a C adatom over a second-layer C, which may not be the measured centre, were 2.01 eV too high (62%). Against 46 measured levels of main-group defects in bulk crystals, placed in the middle of such stacks' channels, HSE06 gave a value for 43, and was 0.13 eV off on average (7% of the gap). That missed our marks, but beat predicting no change between like cases. Against 24 measured levels of transition metals placed likewise, HSE06 was 0.18 eV off on average (13% of the gap). That passed our check. Against 7 measured valence offsets of heterojunctions, HSE06 was 0.12 eV off on average (23% of their size). That missed our marks, but beat predicting no change between like cases. HSE06's isotropic hyperfine couplings were a median of 22% from 9 measured ones. That missed our marks, but beat predicting no change between like cases."], "members": [{"member": "7.7 Å into the GaAs from interface 1, the (001) interface of GaAs under In₀.₅Ga₀.₅P (at As57, which was bonded to four Ga)", "note": "In HSE06's charge −2 and −3 a neighbouring Ga has moved into the vacant site and left its own, which makes another defect. So a level between such a charge and another joins two different defects. A cell of twice the area moves HSE06's energy of charge −2 by +0.25 eV and −3 by +0.21 eV, so the values aren't converged to better than that.", "HSE06": 3.15, "HISS": 3.0, "r²SCAN": 3.83}, {"member": "4.9 Å into the GaAs from interface 1, the (001) interface of GaAs under In₀.₅Ga₀.₅P (at As73, which was bonded to four Ga)", "note": "In HSE06's charge −2 and −3 a neighbouring Ga has moved into the vacant site and left its own, which makes another defect. So a level between such a charge and another joins two different defects. In charge −1 the atoms ended in different forms in HSE06 and r²SCAN, so part of their difference is one of structure. A cell of twice the area moves HSE06's energy of charge −2 by +0.25 eV and −3 by +0.21 eV, so the values aren't converged to better than that.", "HSE06": 3.17, "HISS": 3.02, "r²SCAN": 3.84}, {"member": "2.1 Å into the GaAs from interface 1, the (001) interface of GaAs under In₀.₅Ga₀.₅P (at As89, which was bonded to four Ga)", "note": "In HSE06's charge −3 a neighbouring Ga has moved into the vacant site and left its own, which makes another defect. So a level between such a charge and another joins two different defects. In HSE06 these atoms have left their sites in the clean stack, by up to 1.6 Å: in charge −2, Ga98. The energies and levels of such a charge include that rearrangement. In charge −2 the atoms ended in different forms in HSE06 and r²SCAN, so part of their difference is one of structure. A cell of twice the area moves HSE06's energy of charge −3 by +0.18 eV, so the values aren't converged to better than that.", "HSE06": 3.19, "HISS": 3.05, "r²SCAN": 3.85}], "agreement": {"margin": 0.05, "all methods": {"on_each_member's_sign": {"agree": 3, "disagree": 0}, "on_each_pair's_order": {"agree": 0, "disagree": 0, "too_close_to_tell": 3}}, "HISS against HSE06": {"on_each_member's_sign": {"agree": 3, "disagree": 0}, "on_each_pair's_order": {"agree": 0, "disagree": 0, "too_close_to_tell": 3}, "mean_difference": -0.147, "mean_absolute_difference_as_percent_of_the_mean_size": 4.6, "mean_absolute_difference_in_changes_between_members_as_percent_of_their_mean_size": null}, "r²SCAN against HSE06": {"on_each_member's_sign": {"agree": 3, "disagree": 0}, "on_each_pair's_order": {"agree": 0, "disagree": 0, "too_close_to_tell": 3}, "mean_difference": 0.67, "mean_absolute_difference_as_percent_of_the_mean_size": 21.1, "mean_absolute_difference_in_changes_between_members_as_percent_of_their_mean_size": null}}}, {"quantity": "the formation energy of charge +2, in eV, with atoms exchanged with their elements and the Fermi level at the valence edge of GaAs", "methods_and_checks": ["Plane-wave PAW DFT, with waves that fade out about a cutoff of 510 eV and end at 561, the one k-point (¼, ¼, ¼) and 0.01 eV of Gaussian smearing. The meta-GGA r²SCAN and the screened hybrid HSE06 each relaxed all the atoms, at a fixed lattice. Each cell is a periodic stack of 200 to 350 atoms or so, and a charge's images are corrected for in a model of layered dielectrics. Each charge has the lowest form that a search found near that site with the charge kept at the defect. Where a level lies outside the stack's gap, one of its charges is only metastable, and may lie several eV over a form that gives its carrier to the bands. A layer's band edges are calculated apart, in the same functional on a k-mesh, and lined up by the potential at its inner atoms. They are the bulk material's, and lack a thin layer's confinement, though a monolayer's are those of the lone sheet. A crystal's have r²SCAN's shift from spin–orbit coupling, which nothing else has, and a glass's lie in the tails of its bands. Against 10 measured levels of dangling bonds at Si and SiC under SiO₂, HSE06 was 0.58 eV off on average (28% of the gap). That failed our check, as it did no better between like cases than predicting no change. On Si its +1/0 levels were on average 0.31 eV too low (28%), and its 0/−1 levels 0.13 eV too high (12%). On SiC those of a C adatom over a second-layer C, which may not be the measured centre, were 2.01 eV too high (62%). Against 46 measured levels of main-group defects in bulk crystals, placed in the middle of such stacks' channels, HSE06 gave a value for 43, and was 0.13 eV off on average (7% of the gap). That missed our marks, but beat predicting no change between like cases. Against 24 measured levels of transition metals placed likewise, HSE06 was 0.18 eV off on average (13% of the gap). That passed our check. Against 7 measured valence offsets of heterojunctions, HSE06 was 0.12 eV off on average (23% of their size). That missed our marks, but beat predicting no change between like cases. HSE06's isotropic hyperfine couplings were a median of 22% from 9 measured ones. That missed our marks, but beat predicting no change between like cases."], "members": [{"member": "7.7 Å into the GaAs from interface 1, the (001) interface of GaAs under In₀.₅Ga₀.₅P (at As57, which was bonded to four Ga)", "note": "In HSE06's charge −2 and −3 a neighbouring Ga has moved into the vacant site and left its own, which makes another defect. So a level between such a charge and another joins two different defects. A cell of twice the area moves HSE06's energy of charge −2 by +0.25 eV and −3 by +0.21 eV, so the values aren't converged to better than that.", "HSE06": 3.24, "HISS": 3.27, "r²SCAN": 3.66}, {"member": "4.9 Å into the GaAs from interface 1, the (001) interface of GaAs under In₀.₅Ga₀.₅P (at As73, which was bonded to four Ga)", "note": "In HSE06's charge −2 and −3 a neighbouring Ga has moved into the vacant site and left its own, which makes another defect. So a level between such a charge and another joins two different defects. In charge −1 the atoms ended in different forms in HSE06 and r²SCAN, so part of their difference is one of structure. A cell of twice the area moves HSE06's energy of charge −2 by +0.25 eV and −3 by +0.21 eV, so the values aren't converged to better than that.", "HSE06": 3.25, "HISS": 3.28, "r²SCAN": 3.67}, {"member": "2.1 Å into the GaAs from interface 1, the (001) interface of GaAs under In₀.₅Ga₀.₅P (at As89, which was bonded to four Ga)", "note": "In HSE06's charge −3 a neighbouring Ga has moved into the vacant site and left its own, which makes another defect. So a level between such a charge and another joins two different defects. In HSE06 these atoms have left their sites in the clean stack, by up to 1.6 Å: in charge −2, Ga98. The energies and levels of such a charge include that rearrangement. In charge −2 the atoms ended in different forms in HSE06 and r²SCAN, so part of their difference is one of structure. A cell of twice the area moves HSE06's energy of charge −3 by +0.18 eV, so the values aren't converged to better than that.", "HSE06": 3.26, "HISS": 3.29, "r²SCAN": 3.67}], "agreement": {"margin": 0.05, "all methods": {"on_each_member's_sign": {"agree": 3, "disagree": 0}, "on_each_pair's_order": {"agree": 0, "disagree": 0, "too_close_to_tell": 3}}, "HISS against HSE06": {"on_each_member's_sign": {"agree": 3, "disagree": 0}, "on_each_pair's_order": {"agree": 0, "disagree": 0, "too_close_to_tell": 3}, "mean_difference": 0.03, "mean_absolute_difference_as_percent_of_the_mean_size": 0.9, "mean_absolute_difference_in_changes_between_members_as_percent_of_their_mean_size": null}, "r²SCAN against HSE06": {"on_each_member's_sign": {"agree": 3, "disagree": 0}, "on_each_pair's_order": {"agree": 0, "disagree": 0, "too_close_to_tell": 3}, "mean_difference": 0.417, "mean_absolute_difference_as_percent_of_the_mean_size": 12.8, "mean_absolute_difference_in_changes_between_members_as_percent_of_their_mean_size": null}}}, {"quantity": "the formation energy of charge +1, in eV, with atoms exchanged with their elements and the Fermi level at the valence edge of GaAs", "methods_and_checks": ["Plane-wave PAW DFT, with waves that fade out about a cutoff of 510 eV and end at 561, the one k-point (¼, ¼, ¼) and 0.01 eV of Gaussian smearing. The meta-GGA r²SCAN and the screened hybrid HSE06 each relaxed all the atoms, at a fixed lattice. Each cell is a periodic stack of 200 to 350 atoms or so, and a charge's images are corrected for in a model of layered dielectrics. Each charge has the lowest form that a search found near that site with the charge kept at the defect. Where a level lies outside the stack's gap, one of its charges is only metastable, and may lie several eV over a form that gives its carrier to the bands. A layer's band edges are calculated apart, in the same functional on a k-mesh, and lined up by the potential at its inner atoms. They are the bulk material's, and lack a thin layer's confinement, though a monolayer's are those of the lone sheet. A crystal's have r²SCAN's shift from spin–orbit coupling, which nothing else has, and a glass's lie in the tails of its bands. Against 10 measured levels of dangling bonds at Si and SiC under SiO₂, HSE06 was 0.58 eV off on average (28% of the gap). That failed our check, as it did no better between like cases than predicting no change. On Si its +1/0 levels were on average 0.31 eV too low (28%), and its 0/−1 levels 0.13 eV too high (12%). On SiC those of a C adatom over a second-layer C, which may not be the measured centre, were 2.01 eV too high (62%). Against 46 measured levels of main-group defects in bulk crystals, placed in the middle of such stacks' channels, HSE06 gave a value for 43, and was 0.13 eV off on average (7% of the gap). That missed our marks, but beat predicting no change between like cases. Against 24 measured levels of transition metals placed likewise, HSE06 was 0.18 eV off on average (13% of the gap). That passed our check. Against 7 measured valence offsets of heterojunctions, HSE06 was 0.12 eV off on average (23% of their size). That missed our marks, but beat predicting no change between like cases. HSE06's isotropic hyperfine couplings were a median of 22% from 9 measured ones. That missed our marks, but beat predicting no change between like cases."], "members": [{"member": "7.7 Å into the GaAs from interface 1, the (001) interface of GaAs under In₀.₅Ga₀.₅P (at As57, which was bonded to four Ga)", "note": "In HSE06's charge −2 and −3 a neighbouring Ga has moved into the vacant site and left its own, which makes another defect. So a level between such a charge and another joins two different defects. A cell of twice the area moves HSE06's energy of charge −2 by +0.25 eV and −3 by +0.21 eV, so the values aren't converged to better than that.", "HSE06": 3.01, "HISS": 3.34, "r²SCAN": 3.25}, {"member": "4.9 Å into the GaAs from interface 1, the (001) interface of GaAs under In₀.₅Ga₀.₅P (at As73, which was bonded to four Ga)", "note": "In HSE06's charge −2 and −3 a neighbouring Ga has moved into the vacant site and left its own, which makes another defect. So a level between such a charge and another joins two different defects. In charge −1 the atoms ended in different forms in HSE06 and r²SCAN, so part of their difference is one of structure. A cell of twice the area moves HSE06's energy of charge −2 by +0.25 eV and −3 by +0.21 eV, so the values aren't converged to better than that.", "HSE06": 3.0, "HISS": 3.33, "r²SCAN": 3.24}, {"member": "2.1 Å into the GaAs from interface 1, the (001) interface of GaAs under In₀.₅Ga₀.₅P (at As89, which was bonded to four Ga)", "note": "In HSE06's charge −3 a neighbouring Ga has moved into the vacant site and left its own, which makes another defect. So a level between such a charge and another joins two different defects. In HSE06 these atoms have left their sites in the clean stack, by up to 1.6 Å: in charge −2, Ga98. The energies and levels of such a charge include that rearrangement. In charge −2 the atoms ended in different forms in HSE06 and r²SCAN, so part of their difference is one of structure. A cell of twice the area moves HSE06's energy of charge −3 by +0.18 eV, so the values aren't converged to better than that.", "HSE06": 3.02, "HISS": 3.35, "r²SCAN": 3.25}], "agreement": {"margin": 0.05, "all methods": {"on_each_member's_sign": {"agree": 3, "disagree": 0}, "on_each_pair's_order": {"agree": 0, "disagree": 0, "too_close_to_tell": 3}}, "HISS against HSE06": {"on_each_member's_sign": {"agree": 3, "disagree": 0}, "on_each_pair's_order": {"agree": 0, "disagree": 0, "too_close_to_tell": 3}, "mean_difference": 0.33, "mean_absolute_difference_as_percent_of_the_mean_size": 11.0, "mean_absolute_difference_in_changes_between_members_as_percent_of_their_mean_size": null}, "r²SCAN against HSE06": {"on_each_member's_sign": {"agree": 3, "disagree": 0}, "on_each_pair's_order": {"agree": 0, "disagree": 0, "too_close_to_tell": 3}, "mean_difference": 0.237, "mean_absolute_difference_as_percent_of_the_mean_size": 7.9, "mean_absolute_difference_in_changes_between_members_as_percent_of_their_mean_size": null}}}, {"quantity": "the formation energy of charge 0, in eV, with atoms exchanged with their elements", "methods_and_checks": ["Plane-wave PAW DFT, with waves that fade out about a cutoff of 510 eV and end at 561, the one k-point (¼, ¼, ¼) and 0.01 eV of Gaussian smearing. The meta-GGA r²SCAN and the screened hybrid HSE06 each relaxed all the atoms, at a fixed lattice. Each cell is a periodic stack of 200 to 350 atoms or so, and a charge's images are corrected for in a model of layered dielectrics. Each charge has the lowest form that a search found near that site with the charge kept at the defect. Where a level lies outside the stack's gap, one of its charges is only metastable, and may lie several eV over a form that gives its carrier to the bands. A layer's band edges are calculated apart, in the same functional on a k-mesh, and lined up by the potential at its inner atoms. They are the bulk material's, and lack a thin layer's confinement, though a monolayer's are those of the lone sheet. A crystal's have r²SCAN's shift from spin–orbit coupling, which nothing else has, and a glass's lie in the tails of its bands. Against 10 measured levels of dangling bonds at Si and SiC under SiO₂, HSE06 was 0.58 eV off on average (28% of the gap). That failed our check, as it did no better between like cases than predicting no change. On Si its +1/0 levels were on average 0.31 eV too low (28%), and its 0/−1 levels 0.13 eV too high (12%). On SiC those of a C adatom over a second-layer C, which may not be the measured centre, were 2.01 eV too high (62%). Against 46 measured levels of main-group defects in bulk crystals, placed in the middle of such stacks' channels, HSE06 gave a value for 43, and was 0.13 eV off on average (7% of the gap). That missed our marks, but beat predicting no change between like cases. Against 24 measured levels of transition metals placed likewise, HSE06 was 0.18 eV off on average (13% of the gap). That passed our check. Against 7 measured valence offsets of heterojunctions, HSE06 was 0.12 eV off on average (23% of their size). That missed our marks, but beat predicting no change between like cases. HSE06's isotropic hyperfine couplings were a median of 22% from 9 measured ones. That missed our marks, but beat predicting no change between like cases."], "members": [{"member": "7.7 Å into the GaAs from interface 1, the (001) interface of GaAs under In₀.₅Ga₀.₅P (at As57, which was bonded to four Ga)", "note": "In HSE06's charge −2 and −3 a neighbouring Ga has moved into the vacant site and left its own, which makes another defect. So a level between such a charge and another joins two different defects. A cell of twice the area moves HSE06's energy of charge −2 by +0.25 eV and −3 by +0.21 eV, so the values aren't converged to better than that.", "HSE06": 3.76, "HISS": 4.34, "r²SCAN": 3.73}, {"member": "4.9 Å into the GaAs from interface 1, the (001) interface of GaAs under In₀.₅Ga₀.₅P (at As73, which was bonded to four Ga)", "note": "In HSE06's charge −2 and −3 a neighbouring Ga has moved into the vacant site and left its own, which makes another defect. So a level between such a charge and another joins two different defects. In charge −1 the atoms ended in different forms in HSE06 and r²SCAN, so part of their difference is one of structure. A cell of twice the area moves HSE06's energy of charge −2 by +0.25 eV and −3 by +0.21 eV, so the values aren't converged to better than that.", "HSE06": 3.75, "HISS": 4.33, "r²SCAN": 3.72}, {"member": "2.1 Å into the GaAs from interface 1, the (001) interface of GaAs under In₀.₅Ga₀.₅P (at As89, which was bonded to four Ga)", "note": "In HSE06's charge −3 a neighbouring Ga has moved into the vacant site and left its own, which makes another defect. So a level between such a charge and another joins two different defects. In HSE06 these atoms have left their sites in the clean stack, by up to 1.6 Å: in charge −2, Ga98. The energies and levels of such a charge include that rearrangement. In charge −2 the atoms ended in different forms in HSE06 and r²SCAN, so part of their difference is one of structure. A cell of twice the area moves HSE06's energy of charge −3 by +0.18 eV, so the values aren't converged to better than that.", "HSE06": 3.78, "HISS": 4.35, "r²SCAN": 3.75}], "agreement": {"margin": 0.05, "all methods": {"on_each_member's_sign": {"agree": 3, "disagree": 0}, "on_each_pair's_order": {"agree": 0, "disagree": 0, "too_close_to_tell": 3}}, "HISS against HSE06": {"on_each_member's_sign": {"agree": 3, "disagree": 0}, "on_each_pair's_order": {"agree": 0, "disagree": 0, "too_close_to_tell": 3}, "mean_difference": 0.577, "mean_absolute_difference_as_percent_of_the_mean_size": 15.3, "mean_absolute_difference_in_changes_between_members_as_percent_of_their_mean_size": null}, "r²SCAN against HSE06": {"on_each_member's_sign": {"agree": 3, "disagree": 0}, "on_each_pair's_order": {"agree": 0, "disagree": 0, "too_close_to_tell": 3}, "mean_difference": -0.03, "mean_absolute_difference_as_percent_of_the_mean_size": 0.8, "mean_absolute_difference_in_changes_between_members_as_percent_of_their_mean_size": null}}}, {"quantity": "the formation energy of charge −1, in eV, with atoms exchanged with their elements and the Fermi level at the valence edge of GaAs", "methods_and_checks": ["Plane-wave PAW DFT, with waves that fade out about a cutoff of 510 eV and end at 561, the one k-point (¼, ¼, ¼) and 0.01 eV of Gaussian smearing. The meta-GGA r²SCAN and the screened hybrid HSE06 each relaxed all the atoms, at a fixed lattice. Each cell is a periodic stack of 200 to 350 atoms or so, and a charge's images are corrected for in a model of layered dielectrics. Each charge has the lowest form that a search found near that site with the charge kept at the defect. Where a level lies outside the stack's gap, one of its charges is only metastable, and may lie several eV over a form that gives its carrier to the bands. A layer's band edges are calculated apart, in the same functional on a k-mesh, and lined up by the potential at its inner atoms. They are the bulk material's, and lack a thin layer's confinement, though a monolayer's are those of the lone sheet. A crystal's have r²SCAN's shift from spin–orbit coupling, which nothing else has, and a glass's lie in the tails of its bands. Against 10 measured levels of dangling bonds at Si and SiC under SiO₂, HSE06 was 0.58 eV off on average (28% of the gap). That failed our check, as it did no better between like cases than predicting no change. On Si its +1/0 levels were on average 0.31 eV too low (28%), and its 0/−1 levels 0.13 eV too high (12%). On SiC those of a C adatom over a second-layer C, which may not be the measured centre, were 2.01 eV too high (62%). Against 46 measured levels of main-group defects in bulk crystals, placed in the middle of such stacks' channels, HSE06 gave a value for 43, and was 0.13 eV off on average (7% of the gap). That missed our marks, but beat predicting no change between like cases. Against 24 measured levels of transition metals placed likewise, HSE06 was 0.18 eV off on average (13% of the gap). That passed our check. Against 7 measured valence offsets of heterojunctions, HSE06 was 0.12 eV off on average (23% of their size). That missed our marks, but beat predicting no change between like cases. HSE06's isotropic hyperfine couplings were a median of 22% from 9 measured ones. That missed our marks, but beat predicting no change between like cases."], "members": [{"member": "7.7 Å into the GaAs from interface 1, the (001) interface of GaAs under In₀.₅Ga₀.₅P (at As57, which was bonded to four Ga)", "note": "In HSE06's charge −2 and −3 a neighbouring Ga has moved into the vacant site and left its own, which makes another defect. So a level between such a charge and another joins two different defects. A cell of twice the area moves HSE06's energy of charge −2 by +0.25 eV and −3 by +0.21 eV, so the values aren't converged to better than that.", "HSE06": 4.38, "HISS": 5.28, "r²SCAN": 4.16}, {"member": "4.9 Å into the GaAs from interface 1, the (001) interface of GaAs under In₀.₅Ga₀.₅P (at As73, which was bonded to four Ga)", "note": "In HSE06's charge −2 and −3 a neighbouring Ga has moved into the vacant site and left its own, which makes another defect. So a level between such a charge and another joins two different defects. In charge −1 the atoms ended in different forms in HSE06 and r²SCAN, so part of their difference is one of structure. A cell of twice the area moves HSE06's energy of charge −2 by +0.25 eV and −3 by +0.21 eV, so the values aren't converged to better than that.", "HSE06": 4.4, "HISS": 5.3, "r²SCAN": 4.17}, {"member": "2.1 Å into the GaAs from interface 1, the (001) interface of GaAs under In₀.₅Ga₀.₅P (at As89, which was bonded to four Ga)", "note": "In HSE06's charge −3 a neighbouring Ga has moved into the vacant site and left its own, which makes another defect. So a level between such a charge and another joins two different defects. In HSE06 these atoms have left their sites in the clean stack, by up to 1.6 Å: in charge −2, Ga98. The energies and levels of such a charge include that rearrangement. In charge −2 the atoms ended in different forms in HSE06 and r²SCAN, so part of their difference is one of structure. A cell of twice the area moves HSE06's energy of charge −3 by +0.18 eV, so the values aren't converged to better than that.", "HSE06": 4.47, "HISS": 5.37, "r²SCAN": 4.24}], "agreement": {"margin": 0.05, "all methods": {"on_each_member's_sign": {"agree": 3, "disagree": 0}, "on_each_pair's_order": {"agree": 2, "disagree": 0, "too_close_to_tell": 1}}, "HISS against HSE06": {"on_each_member's_sign": {"agree": 3, "disagree": 0}, "on_each_pair's_order": {"agree": 2, "disagree": 0, "too_close_to_tell": 1}, "mean_difference": 0.9, "mean_absolute_difference_as_percent_of_the_mean_size": 20.4, "mean_absolute_difference_in_changes_between_members_as_percent_of_their_mean_size": 0.0}, "r²SCAN against HSE06": {"on_each_member's_sign": {"agree": 3, "disagree": 0}, "on_each_pair's_order": {"agree": 2, "disagree": 0, "too_close_to_tell": 1}, "mean_difference": -0.227, "mean_absolute_difference_as_percent_of_the_mean_size": 5.1, "mean_absolute_difference_in_changes_between_members_as_percent_of_their_mean_size": 11.1}}}, {"quantity": "the formation energy of charge −2, in eV, with atoms exchanged with their elements and the Fermi level at the valence edge of GaAs", "methods_and_checks": ["Plane-wave PAW DFT, with waves that fade out about a cutoff of 510 eV and end at 561, the one k-point (¼, ¼, ¼) and 0.01 eV of Gaussian smearing. The meta-GGA r²SCAN and the screened hybrid HSE06 each relaxed all the atoms, at a fixed lattice. Each cell is a periodic stack of 200 to 350 atoms or so, and a charge's images are corrected for in a model of layered dielectrics. Each charge has the lowest form that a search found near that site with the charge kept at the defect. Where a level lies outside the stack's gap, one of its charges is only metastable, and may lie several eV over a form that gives its carrier to the bands. A layer's band edges are calculated apart, in the same functional on a k-mesh, and lined up by the potential at its inner atoms. They are the bulk material's, and lack a thin layer's confinement, though a monolayer's are those of the lone sheet. A crystal's have r²SCAN's shift from spin–orbit coupling, which nothing else has, and a glass's lie in the tails of its bands. Against 10 measured levels of dangling bonds at Si and SiC under SiO₂, HSE06 was 0.58 eV off on average (28% of the gap). That failed our check, as it did no better between like cases than predicting no change. On Si its +1/0 levels were on average 0.31 eV too low (28%), and its 0/−1 levels 0.13 eV too high (12%). On SiC those of a C adatom over a second-layer C, which may not be the measured centre, were 2.01 eV too high (62%). Against 46 measured levels of main-group defects in bulk crystals, placed in the middle of such stacks' channels, HSE06 gave a value for 43, and was 0.13 eV off on average (7% of the gap). That missed our marks, but beat predicting no change between like cases. Against 24 measured levels of transition metals placed likewise, HSE06 was 0.18 eV off on average (13% of the gap). That passed our check. Against 7 measured valence offsets of heterojunctions, HSE06 was 0.12 eV off on average (23% of their size). That missed our marks, but beat predicting no change between like cases. HSE06's isotropic hyperfine couplings were a median of 22% from 9 measured ones. That missed our marks, but beat predicting no change between like cases."], "members": [{"member": "7.7 Å into the GaAs from interface 1, the (001) interface of GaAs under In₀.₅Ga₀.₅P (at As57, which was bonded to four Ga)", "note": "In HSE06's charge −2 and −3 a neighbouring Ga has moved into the vacant site and left its own, which makes another defect. So a level between such a charge and another joins two different defects. A cell of twice the area moves HSE06's energy of charge −2 by +0.25 eV and −3 by +0.21 eV, so the values aren't converged to better than that.", "HSE06": 5.56, "HISS": 6.53, "r²SCAN": 4.91}, {"member": "4.9 Å into the GaAs from interface 1, the (001) interface of GaAs under In₀.₅Ga₀.₅P (at As73, which was bonded to four Ga)", "note": "In HSE06's charge −2 and −3 a neighbouring Ga has moved into the vacant site and left its own, which makes another defect. So a level between such a charge and another joins two different defects. In charge −1 the atoms ended in different forms in HSE06 and r²SCAN, so part of their difference is one of structure. A cell of twice the area moves HSE06's energy of charge −2 by +0.25 eV and −3 by +0.21 eV, so the values aren't converged to better than that.", "HSE06": 5.56, "HISS": 6.55, "r²SCAN": 4.91}, {"member": "2.1 Å into the GaAs from interface 1, the (001) interface of GaAs under In₀.₅Ga₀.₅P (at As89, which was bonded to four Ga)", "note": "In HSE06's charge −3 a neighbouring Ga has moved into the vacant site and left its own, which makes another defect. So a level between such a charge and another joins two different defects. In HSE06 these atoms have left their sites in the clean stack, by up to 1.6 Å: in charge −2, Ga98. The energies and levels of such a charge include that rearrangement. In charge −2 the atoms ended in different forms in HSE06 and r²SCAN, so part of their difference is one of structure. A cell of twice the area moves HSE06's energy of charge −3 by +0.18 eV, so the values aren't converged to better than that.", "HSE06": 5.75, "HISS": 6.81, "r²SCAN": 5.1}], "agreement": {"margin": 0.05, "all methods": {"on_each_member's_sign": {"agree": 3, "disagree": 0}, "on_each_pair's_order": {"agree": 2, "disagree": 0, "too_close_to_tell": 1}}, "HISS against HSE06": {"on_each_member's_sign": {"agree": 3, "disagree": 0}, "on_each_pair's_order": {"agree": 2, "disagree": 0, "too_close_to_tell": 1}, "mean_difference": 1.01, "mean_absolute_difference_as_percent_of_the_mean_size": 17.9, "mean_absolute_difference_in_changes_between_members_as_percent_of_their_mean_size": 47.4}, "r²SCAN against HSE06": {"on_each_member's_sign": {"agree": 3, "disagree": 0}, "on_each_pair's_order": {"agree": 2, "disagree": 0, "too_close_to_tell": 1}, "mean_difference": -0.65, "mean_absolute_difference_as_percent_of_the_mean_size": 11.6, "mean_absolute_difference_in_changes_between_members_as_percent_of_their_mean_size": 0.0}}}, {"quantity": "the formation energy of charge −3, in eV, with atoms exchanged with their elements and the Fermi level at the valence edge of GaAs", "methods_and_checks": ["Plane-wave PAW DFT, with waves that fade out about a cutoff of 510 eV and end at 561, the one k-point (¼, ¼, ¼) and 0.01 eV of Gaussian smearing. The meta-GGA r²SCAN and the screened hybrid HSE06 each relaxed all the atoms, at a fixed lattice. Each cell is a periodic stack of 200 to 350 atoms or so, and a charge's images are corrected for in a model of layered dielectrics. Each charge has the lowest form that a search found near that site with the charge kept at the defect. Where a level lies outside the stack's gap, one of its charges is only metastable, and may lie several eV over a form that gives its carrier to the bands. A layer's band edges are calculated apart, in the same functional on a k-mesh, and lined up by the potential at its inner atoms. They are the bulk material's, and lack a thin layer's confinement, though a monolayer's are those of the lone sheet. A crystal's have r²SCAN's shift from spin–orbit coupling, which nothing else has, and a glass's lie in the tails of its bands. Against 10 measured levels of dangling bonds at Si and SiC under SiO₂, HSE06 was 0.58 eV off on average (28% of the gap). That failed our check, as it did no better between like cases than predicting no change. On Si its +1/0 levels were on average 0.31 eV too low (28%), and its 0/−1 levels 0.13 eV too high (12%). On SiC those of a C adatom over a second-layer C, which may not be the measured centre, were 2.01 eV too high (62%). Against 46 measured levels of main-group defects in bulk crystals, placed in the middle of such stacks' channels, HSE06 gave a value for 43, and was 0.13 eV off on average (7% of the gap). That missed our marks, but beat predicting no change between like cases. Against 24 measured levels of transition metals placed likewise, HSE06 was 0.18 eV off on average (13% of the gap). That passed our check. Against 7 measured valence offsets of heterojunctions, HSE06 was 0.12 eV off on average (23% of their size). That missed our marks, but beat predicting no change between like cases. HSE06's isotropic hyperfine couplings were a median of 22% from 9 measured ones. That missed our marks, but beat predicting no change between like cases."], "members": [{"member": "7.7 Å into the GaAs from interface 1, the (001) interface of GaAs under In₀.₅Ga₀.₅P (at As57, which was bonded to four Ga)", "note": "In HSE06's charge −2 and −3 a neighbouring Ga has moved into the vacant site and left its own, which makes another defect. So a level between such a charge and another joins two different defects. A cell of twice the area moves HSE06's energy of charge −2 by +0.25 eV and −3 by +0.21 eV, so the values aren't converged to better than that.", "HSE06": 6.28, "HISS": 7.35, "r²SCAN": 5.42}, {"member": "4.9 Å into the GaAs from interface 1, the (001) interface of GaAs under In₀.₅Ga₀.₅P (at As73, which was bonded to four Ga)", "note": "In HSE06's charge −2 and −3 a neighbouring Ga has moved into the vacant site and left its own, which makes another defect. So a level between such a charge and another joins two different defects. In charge −1 the atoms ended in different forms in HSE06 and r²SCAN, so part of their difference is one of structure. A cell of twice the area moves HSE06's energy of charge −2 by +0.25 eV and −3 by +0.21 eV, so the values aren't converged to better than that.", "HSE06": 6.28, "HISS": 7.36, "r²SCAN": 5.42}, {"member": "2.1 Å into the GaAs from interface 1, the (001) interface of GaAs under In₀.₅Ga₀.₅P (at As89, which was bonded to four Ga)", "note": "In HSE06's charge −3 a neighbouring Ga has moved into the vacant site and left its own, which makes another defect. So a level between such a charge and another joins two different defects. In HSE06 these atoms have left their sites in the clean stack, by up to 1.6 Å: in charge −2, Ga98. The energies and levels of such a charge include that rearrangement. In charge −2 the atoms ended in different forms in HSE06 and r²SCAN, so part of their difference is one of structure. A cell of twice the area moves HSE06's energy of charge −3 by +0.18 eV, so the values aren't converged to better than that.", "HSE06": 6.54, "HISS": 7.58, "r²SCAN": 5.67}], "agreement": {"margin": 0.05, "all methods": {"on_each_member's_sign": {"agree": 3, "disagree": 0}, "on_each_pair's_order": {"agree": 2, "disagree": 0, "too_close_to_tell": 1}}, "HISS against HSE06": {"on_each_member's_sign": {"agree": 3, "disagree": 0}, "on_each_pair's_order": {"agree": 2, "disagree": 0, "too_close_to_tell": 1}, "mean_difference": 1.06, "mean_absolute_difference_as_percent_of_the_mean_size": 16.7, "mean_absolute_difference_in_changes_between_members_as_percent_of_their_mean_size": 15.4}, "r²SCAN against HSE06": {"on_each_member's_sign": {"agree": 3, "disagree": 0}, "on_each_pair's_order": {"agree": 2, "disagree": 0, "too_close_to_tell": 1}, "mean_difference": -0.863, "mean_absolute_difference_as_percent_of_the_mean_size": 13.6, "mean_absolute_difference_in_changes_between_members_as_percent_of_their_mean_size": 3.8}}}]}